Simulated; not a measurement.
{"formula": "Ca2MgAs2", "space_group": "Cmc2_1", "property": "Seebeck coefficient against doping and temperature", "of": {"carriers": "holes"}, "method": {"name": "Boltzmann equation at a constant relaxation time, on HSE06's bands with spin–orbit coupling, as our own script fitted them to its levels and r²SCAN's", "program": "The DFT code and BoltzTraP2 26.3.1", "known_error": "In our only tests with gaps over 1 eV in r²SCAN, on three oxides and TiCoSb, whose gaps reach 2.2 eV, it fell short of all 14 measured coefficients, typically by a third. Our checks add no k-points between the lines that a note describes, so a value can occasionally be off by several times what they show, above all where many bands cross near an edge, as in a supercell."}, "notes": ["Each mass is that of one parabolic band with as many holes and the same conductivity or Seebeck coefficient.", "The values without an axis are for grains of all orientations side by side.", "While one sign of carrier conducts, the coefficient depends on how the relaxation time changes with energy, and not on its length. The second set of values has scattering in proportion to the density of states, which in doped crystals missed measurements by more, nearly always falling short, and sometimes had the wrong sign.", "The highest power factor is sought among the dopings of 10¹⁷ to 10²¹ per cm³ that give the coefficient the carriers' own sign, and leave the Fermi level within 0.5 eV of the gap.", "Doping only moves the Fermi level in the static crystal's bands, which is crude at 10²¹ per cm³. Phonon drag and polarons are left out, and whether the crystal can be so doped or so heated isn't calculated.", "The remaining notes are on the crystal's structure and ground state.", "The gap in r²SCAN+rVV10 is typically 20 to 30% too narrow, by our tests."], "values": {"net_doping_per_cm3": [1e+18, 1e+19, 1e+20, 1e+21], "seebeck_coefficient_microvolt_per_K": {"300 K": [464, 274, 124, 43], "600 K": [586, 390, 208, 84], "900 K": [658, 460, 270, 120]}, "seebeck_coefficient_with_scattering_by_density_of_states_microvolt_per_K": {"300 K": [391, 199, 64, 7], "600 K": [498, 303, 128, 23], "900 K": [565, 368, 181, 46]}, "seebeck_coefficient_by_axis_microvolt_per_K": {"a": {"300 K": [490, 299, 137, 48], "600 K": [605, 408, 222, 96], "900 K": [677, 479, 288, 137]}, "b": {"300 K": [null, null, 121, 37], "600 K": [581, 385, 202, 80], "900 K": [651, 454, 264, 119]}, "c": {"300 K": [446, 256, 118, 43], "600 K": [576, 380, 204, 78], "900 K": [648, 451, 262, 105]}}, "conductivity_over_relaxation_time_1e18_per_ohm_m_s": {"300 K": [0.04, 0.39, 3.4, 24], "600 K": [0.033, 0.33, 3.1, 23], "900 K": [0.028, 0.28, 2.7, 22]}, "conductivity_over_relaxation_time_by_axis_1e18_per_ohm_m_s": {"a": {"300 K": [0.027, 0.27, 2.9, 23], "600 K": [0.027, 0.27, 2.7, 23], "900 K": [0.025, 0.25, 2.5, 22]}, "b": {"300 K": [null, null, 3.8, 23], "600 K": [0.035, 0.35, 3.3, 22], "900 K": [0.029, 0.29, 2.8, 21]}, "c": {"300 K": [0.05, 0.48, 3.7, 25], "600 K": [0.037, 0.36, 3.3, 24], "900 K": [0.03, 0.3, 2.8, 22]}}, "undoped_seebeck_coefficient_microvolt_per_K": {"900 K": -468}, "undoped_seebeck_coefficient_with_scattering_by_density_of_states_microvolt_per_K": {"900 K": -841}, "undoped_seebeck_coefficient_by_axis_microvolt_per_K": {"a": {"900 K": -825}, "b": {"900 K": null}, "c": {"900 K": 76}}, "undoped_conductivity_over_relaxation_time_1e18_per_ohm_m_s": {"900 K": 7.3e-05}, "undoped_conductivity_over_relaxation_time_by_axis_1e18_per_ohm_m_s": {"a": {"900 K": 0.00013}, "b": {"900 K": 4.2e-05}, "c": {"900 K": 4.3e-05}}, "undoped_carriers_of_each_sign_per_cm3": {"900 K": 740000000000000.0}, "fermi_level_below_the_valence_band_top_eV": {"300 K": [-0.07, -0.01, 0.08, 0.28], "600 K": [-0.22, -0.09, 0.04, 0.27], "900 K": [-0.39, -0.21, -0.02, 0.24]}, "conductivity_mass_in_electron_masses": {"300 K": [0.7, 0.72, 0.82, 1.2], "600 K": [0.85, 0.86, 0.92, 1.2], "900 K": [1.0, 1.0, 1.0, 1.3]}, "seebeck_mass_in_electron_masses": {"300 K": [0.8, 0.82, 1.0, 1.4], "600 K": [1.0, 1.0, 1.1, 1.5], "900 K": [1.2, 1.2, 1.2, 1.5]}, "highest_power_factor_over_relaxation_time_1e10_W_per_m_K2_s": {"300 K": 5.4, "600 K": 16, "900 K": 31}, "doping_at_that_power_factor_per_cm3": {"300 K": 1e+20, "600 K": 6e+20, "900 K": 1e+21}, "seebeck_coefficient_at_that_power_factor_microvolt_per_K": {"300 K": 109, "600 K": 106, "900 K": 122}, "gap_of_these_bands_eV": 1.81}, "structure": {"cell": {"a": 4.284, "b": 16.198, "c": 7.205}, "sites": [["Ca", "4a", 0, 0.0345, 0], ["Ca", "4a", 0, 0.2013, 0.3364], ["Mg", "4a", 0, 0.4022, 0.157], ["As", "4a", 0, 0.1767, 0.7513], ["As", "4a", 0, 0.4383, 0.7918]], "relaxed_in": "r²SCAN+rVV10", "starting_structure": "a calculated one, made by putting other elements into a structure from the Materials Project or the Crystallography Open Database and relaxing it with the learned potential PET-OMat"}, "ground_state": {"method": "r²SCAN+rVV10", "program": "dft", "energy_above_hull_meV_per_atom": 0, "magnetic_order": "none"}, "notes_on_the_results": {"notes": ["The bands are r²SCAN's, corrected by a fit to HSE06's own levels at 42 k-points. Near the edges the fit misses a point that is left out of it by about 4 meV, on average.", "The bands have a gap of 1.81 eV, against a gap of 1.54 eV in r²SCAN with spin–orbit coupling.", "Within 0.3 eV of their top, the valence bands have maxima at Γ (one valley) and at Γ (one valley, 0.05 eV lower).", "The sums count the calculated bands' states within 1.2 eV of the band edges, with BoltzTraP2's limit on the Fermi function's argument (fd._FD_XMAX) set to 60. For the second set, our script finds the mean squared velocity at each energy in bins of 0.005 meV, on up to eight randomly shifted k-meshes.", "BoltzTraP2 interpolated the bands from 375 k-points that symmetry leaves distinct, and misses further points near the edges by about 2 meV. The crystal's lattice planes lie up to 8.1 Å apart, so each k-point near a band edge was put on a line of 12 across the zone, at right angles to those planes. As a check, the sums were repeated with lines of half as many, and with a Fourier series that is smoother from one line to the next, each time with other random shifts. That changes the given tables of Seebeck coefficients and conductivities by 5% or less, with a coefficient's size taken as at least 86 μV/K and at most 500. Any that it changes by over 5%, or doesn't give, is null, as is an axis's coefficient wherever its conductivity is. So is any mass or power factor that rests on one, or itself changes by over 10%, or whose best doping isn't settled.", "The undoped values hang on the gap, and the coefficient above all on the assumption that electrons and holes have the same relaxation time. At 900 K they hold only for a perfect crystal, since a real one's defects can outnumber so few carriers. At 300 and 600 K so few carriers cross the gap that they aren't given."]}, "run_times": {"this_property": ["r²SCAN single point, 2 runs (10 atoms): 10 s (48 k-points) and 23 s (162 k-points) on 4 vCPUs (AMD EPYC).", "r²SCAN single point with band energies, 4 runs (10 atoms, 48 k-points): from 9 s (bands at 7 k-points) to 32 s (bands at 67 k-points) on 4 vCPUs (AMD EPYC), summing to 66 s.", "r²SCAN+SOC single point with band energies, 5 runs (10 atoms, 48 k-points): from 8 s (bands at 6 k-points) to 73 s (bands at 86 k-points) on 16 vCPUs, summing to 2.7 min.", "Gaussian-process model of a hybrid's correction to the bands, 3 runs: 2 to 3 s each on 4 vCPUs (AMD EPYC), summing to 7 s.", "HSE06+SOC single point with band energies, 3 runs (10 atoms, 36 k-points, light settings): from 2.0 min (bands at 9 k-points) to 2.8 min (bands at 12 k-points) on 16 vCPUs (AMD EPYC), summing to 7.1 min.", "r²SCAN+SOC single point with band energies, 2 runs (10 atoms, 48 k-points): 52 s (bands at 102 k-points) and 60 s (bands at 103 k-points) on 16 vCPUs (Intel Xeon).", "BoltzTraP2, band interpolation and Boltzmann transport, 3 runs (10 atoms, 18 bands): from 17 s to 19 s (both of those: 375 irreducible k-points) on 4 vCPUs (AMD EPYC), summing to 53 s.", "BoltzTraP2, band interpolation and search for valleys (10 atoms, 18 bands, 176 irreducible k-points): 3 s on 4 vCPUs (AMD EPYC).", "Together these used 3.3 vCPU-hours."]}}